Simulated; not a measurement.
{"formula": "Na4NpS5", "space_group": "I4/m", "property": "band gap", "method": {"name": "HSE06, without phonons or spin–orbit coupling", "program": "dft", "known_error": "We have no test on such magnets, and in our tests on four magnetic dioxides of actinides HSE06 missed the measured gap by 0.3 eV on average."}, "notes": ["Whether the gap is direct is judged in the zone of the magnetic cell, which is twice as large as the crystal's primitive cell and folds its bands.", "Spin–orbit coupling, which is left out, splits a partly filled f shell, and may change this gap markedly.", "The remaining notes are on the crystal's structure and ground state.", "A partly filled 5f shell has several states in r²SCAN, and a calculation can end in one that is up to 0.1 eV per atom above the lowest, with another gap and another ranking of the magnetic orders.", "The ground state's moments on neptunium are the spins alone, without the orbital moments that spin–orbit coupling brings. The real moments on neptunium, and their order, may be quite different, or they may vanish.", "r²SCAN puts the filled 5f levels of neptunium too high and the empty ones too low, so the real gap may be much wider than r²SCAN's.", "r²SCAN can choose the wrong magnetic order, or give one to a crystal that really has none."], "structure": {"cell": {"a": 8.967, "c": 5.512}, "sites": [["Na", "8h", 0.2004, 0.3989, 0], ["Np", "2a", 0, 0, 0], ["S", "2b", 0, 0, 0.5], ["S", "8h", 0.0825, 0.7329, 0]], "relaxed_in": "r²SCAN", "starting_structure": "a calculated one from the Alexandria database"}, "values": {"band_gap_eV": 1.53, "gap_type": "indirect", "least_direct_gap_eV": 1.56, "band_gap_with_spin_orbit_eV": null}, "ground_state": {"method": "r²SCAN", "program": "dft", "energy_above_hull_meV_per_atom": 73, "band_gap_eV": 0.8, "band_gap_with_spin_orbit_eV": 0.64, "magnetic_order": "antiferromagnetic"}, "notes_on_the_results": {"notes": ["HSE06 with spin–orbit coupling isn't set up here for magnets. The change that the coupling makes in r²SCAN would leave a gap of 1.37 eV, but what it does to this partly filled shell there needn't hold in HSE06."]}, "run_times": {"this_property": ["HSE06 single point with band energies (20 atoms, 18 k-points, bands at 8 k-points, spin-polarised): 18 min on 16 vCPUs (Intel Xeon).", "PBEsol+U single point, 6 runs (20 atoms, 8 k-points, spin-polarised): 24 to 44 s each on 4 vCPUs (Intel Xeon), summing to 2.8 min.", "PBEsol+U search for the lowest filling of the orbitals (20 atoms, 8 k-points, spin-polarised, light settings): 20 s on 4 vCPUs (Intel Xeon).", "HSE06 single point (20 atoms, 18 k-points, spin-polarised): 5.0 min on 16 vCPUs (Intel Xeon).", "Together these used 6.4 vCPU-hours."]}}